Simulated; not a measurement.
{"formula": "Ca2Zn3", "space_group": "Cmcm", "property": "orbital make-up of the electronic states", "method": {"name": "r²SCAN, with Löwdin's projections of the states", "program": "our DFT code", "known_error": "In our tests on 61 crystals, our DFT code and VASP agreed within 0.05 eV on a centre and 1 point on a share nine times in ten, but another choice of orbitals often changes a share by 10 to 60% of itself, and typically moves a centre by 0.1 eV, or by 0.3 for an early metal's d and 0.7 for a metal's p."}, "notes": ["Our DFT code projects the states on free atoms' orbitals, made orthogonal by Löwdin's method, and our own script averages over energy, so counts and shares are approximate.", "A shell's centre is the mean energy of the middle 80% of its filled states, over all its element's atoms, and its marks are the means around their 10% and 90% points. Its count includes its share of the bonds, so a formally empty shell has one too.", "In our tests against measurement (in arXiv:1505.05245 and arXiv:2007.11150), r²SCAN put the d states of Zn and Cd 1.6 to 3.2 eV too high.", "Energies are from the Fermi level, and states are counted down to −17 eV. A shell may have gaps between its marks, so its centre is a mean and needn't be a level. Weight in a distant band can pull a mark far out, and the centre too.", "Densities of states are of both spins, and are converged to about 5%, except beside narrow peaks and in dips. Those at the Fermi level are averaged over about 0.1 eV, so beside a steep edge they take in its tail.", "The empty d shell of Ca is projected on for the shares, and not for the counts.", "The d shell of Ca is wide enough to take in part of the neighbours' states, so its weight at the Fermi level can be too high."], "caution": "Some of these results are doubtful; see the notes after them.", "structure": {"cell": {"a": 3.94, "b": 27.002, "c": 4.405}, "sites": [["Ca", "4c", 0, 0.0698, 0.25], ["Ca", "4c", 0, 0.795, 0.25], ["Zn", "4c", 0, 0.3831, 0.25], ["Zn", "4c", 0, 0.4765, 0.25], ["Zn", "4c", 0, 0.6667, 0.25]], "relaxed_in": "r²SCAN", "starting_structure": "a calculated one from the Alexandria database"}, "values": {"filled_shells": {"Zn 3d": {"electrons_per_atom": 10.0, "centre_eV": -7.32, "lower_mark_eV": -7.7, "upper_mark_eV": -7.0}}, "states_at_the_fermi_level_per_eV_per_atom": 0.68, "mean_states_per_eV_per_atom_in_ranges_from_the_fermi_level": {"−1.5 to 0 eV": 0.49, "−0.3 to 0 eV": 0.68, "0 to 0.3 eV": 0.6, "0 to 1.5 eV": 0.59}, "shares_at_the_fermi_level_percent": {"Ca 3d": 44, "the rest": 56}, "states_at_the_fermi_level_per_eV_per_atom_of_its_element": {"Ca 3d": 0.74, "Zn 3d": 0.006}}, "ground_state": {"method": "r²SCAN", "program": "our DFT code", "energy_above_hull_meV_per_atom": 21, "magnetic_order": "none"}, "notes_on_the_results": {"notes": ["Within 1.5 eV of the Fermi level the density of states, per eV and atom and averaged over about 0.1 eV, is highest (0.71) at −0.05 eV. Within 1.5 eV of the Fermi level it is lowest (0.33) at the lower end of that range.", "The rest of the states lies in shells that aren't named, such as most elements' outer s, or in no orbital, as between the atoms. At the Fermi level it is so large that the named shells are a poor description. Most metals' empty p shells aren't projected on, so their neighbours' counts and shares take in part of that weight.", "The remaining notes are on the crystal's structure and ground state.", "Another structure of this formula, one from Alexandria in space group Immm, lies 16 meV per atom below the crystal."]}, "run_times": {"this_property": ["Our DFT code, r²SCAN single point with density of states, 2 runs (10 atoms, 648 k-points, 4,335-point k-mesh for the density of states): 49 to 61 s each on 16 vCPUs (AMD EPYC).", "Of these, the runs added for the analysis of the shells (methods run: r²SCAN) used 16 vCPU-minutes.", "Of these, the runs added for the analysis of the Fermi level (methods run: r²SCAN) used 13 vCPU-minutes.", "A calculation may also rest on runs that weren't added for it."]}}